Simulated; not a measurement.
{"formula": "Pd2GeO6", "space_group": "C2/m", "property": "relaxed structure and formation energy", "method": {"name": "r²SCAN+rVV10", "program": "dft", "known_error": "On layered crystals in our tests, it missed measured formation enthalpies by 0.08 eV per atom and volumes by 1.9% on average. Its competing phases and elements may have used any of our builds. Put on one zero, their energies agreed within 0.13 meV per atom in nine of ten, but about one magnetic run in fifty ended in another state."}, "notes": ["A learned potential took the relaxation's first steps, and DFT finished it. No distortion of lower symmetry was looked for, except any that an order of spins or orbitals brings, so the crystal may be unstable against one.", "The hull is built from a list of measured and predicted phases of these elements, in the same method. Most of those were relaxed by a learned potential and then loosely by DFT, which in a few left the potential's cell as it was.", "In our tests the cohesive energies of 22 transition metals missed by 0.4 eV per atom on average, and a compound carries its elements' errors in proportion.", "A label such as O1 counts that element's sites, in the structure's order.", "Our list of phases has no other structure of this formula, so none was compared.", "In our tests on compounds of Rh, Ir, Pd, Pt or Au with oxygen or a halogen, the gap in r²SCAN+rVV10 was typically 30 to 50% narrower than HSE06's, which may itself be too wide."], "values": {"formation_energy_eV_per_atom": -0.895, "energy_above_hull_meV_per_atom": 76, "cohesive_energy_eV_per_atom": 4.23, "band_gap_eV": 1.52, "gap_is_direct": false, "least_direct_gap_eV": 1.86, "density_g_per_cm3": 6.31, "volume_Å3_per_atom": 11.16, "magnetic_order": "none", "dimensions_of_bonding": 2, "is_polar": false, "nearest_neighbours_Å": {"Ge–O": 1.9, "Pd–O": 2.0}, "neighbours": {"Pd": "6 O (5 at 2.00 and 1 at 2.01 Å) [PdO₆ octahedron, angles 80 to 100°]", "Ge": "6 O (2 at 1.90 and 4 at 1.94 Å) [GeO₆ octahedron, angles 80 to 100°]", "O1": "1 Ge at 1.90 Å and 2 Pd at 2.00 Å", "O2": "3 Pd (2 at 2.00 and 1 at 2.01 Å)", "O3": "2 Ge at 1.94 Å and 1 Pd at 2.00 Å"}, "shortest_distances_of_other_pairs_Å": {"Pd–Ge": 2.96, "Pd–Pd": 2.97, "Ge–Ge": 2.97}, "lowest_mixture_of_other_formulas": [{"formula": "PdO2", "space_group": "Pnnm", "share_of_atoms": 0.667, "formation_energy_eV_per_atom": -0.506, "structure_is_by_analogy": true}, {"formula": "GeO2", "space_group": "P4_2/mnm", "share_of_atoms": 0.333, "formation_energy_eV_per_atom": -1.903, "structure_is_from": "the Materials Project"}], "energy_above_that_mixture_meV_per_atom": 76}, "structure": {"cell": {"a": 12.231, "b": 2.971, "c": 5.565, "beta": 96.67}, "sites": [["Pd", "4i", 0.3362, 0, 0.6696], ["Ge", "2a", 0, 0, 0], ["O", "4i", 0.1545, 0, 0.0885], ["O", "4i", 0.1725, 0, 0.5713], ["O", "4i", 0.4984, 0, 0.7743]], "relaxed_in": "r²SCAN+rVV10", "before_relaxation": {"source": "a calculated one from the Alexandria database", "space_group": "C2/m", "cell": {"a": 13.243, "b": 3.024, "c": 6.183, "beta": 103.84}, "sites": [["Pd", "4i", 0.3364, 0, 0.6699], ["Ge", "2a", 0, 0, 0], ["O", "4i", 0.1495, 0, 0.1053], ["O", "4i", 0.1778, 0, 0.5544], ["O", "4i", 0.4934, 0, 0.7899]]}}, "notes_on_the_results": {"notes": ["Through its 6 O, Pd shares edges with 4 Pd and 2 Ge. Through its 6 O, Ge shares edges with 4 Pd and 2 Ge.", "The strongest bonds, judged by their lengths, form layers, and the shortest contact between those is O–O at 2.91 Å.", "The formation energy is relative to fcc Pd (ferromagnetic in r²SCAN+rVV10, unlike the real metal; the moments lower that metal by about 10 meV per Pd atom), diamond Ge and O₂ molecules.", "No moments survive from a start with parallel spins.", "The band gap is indirect, from a point near k = (1, 0.1, 0) to Γ. The least direct gap lies at a point near k = (0.28, 0, 0). Here k is in the reciprocal axes of the conventional cell."]}, "run_times": {"relaxation_and_ground_state": ["The learned potential PET-MAD, first guess at the structure, which DFT may not use (9 atoms): 14 s on 4 vCPUs (AMD EPYC).", "r²SCAN+rVV10 single point (9 atoms, 96 k-points, spin-polarised): 8 s on 4 vCPUs (AMD EPYC).", "r²SCAN+rVV10 relaxation (9 atoms, 96 k-points, 8 steps): 10 s on 4 vCPUs (AMD EPYC).", "r²SCAN+rVV10 relaxation (9 atoms, 450 k-points, 2 steps): 5 s on 16 vCPUs (AMD EPYC).", "r²SCAN+rVV10 single point with band energies (9 atoms, 96 k-points, bands at 183 k-points): 6 s on 16 vCPUs (AMD EPYC).", "r²SCAN+rVV10 single point with band energies, 2 runs (9 atoms, 96 k-points): 6 s (bands at 30 k-points) and 7 s (bands at 15 k-points) on 4 vCPUs (AMD EPYC).", "Together these used 5.9 vCPU-minutes."]}}